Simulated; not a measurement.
{"formula": "NaSi", "space_group": "C2/c", "property": "Seebeck coefficient against doping and temperature", "of": {"carriers": "holes"}, "method": {"name": "Boltzmann equation at a constant relaxation time, on HSE06's bands with spin–orbit coupling, as our own script fitted them to its levels and r²SCAN's", "program": "The DFT code and BoltzTraP2 26.3.1", "known_error": "In our only tests with gaps over 1 eV in r²SCAN, on three oxides and TiCoSb, whose gaps reach 2.2 eV, it fell short of all 14 measured coefficients, typically by a third. Our checks add no k-points between the lines that a note describes, so a value can occasionally be off by several times what they show, above all where many bands cross near an edge, as in a supercell."}, "notes": ["Each mass is that of one parabolic band with as many holes and the same conductivity or Seebeck coefficient.", "While one sign of carrier conducts, the coefficient depends on how the relaxation time changes with energy, and not on its length. The second set of values has scattering in proportion to the density of states, which in doped crystals missed measurements by more, nearly always falling short, and sometimes had the wrong sign.", "The highest power factor is sought among the dopings of 10¹⁷ to 10²¹ per cm³ that give the coefficient the carriers' own sign, and leave the Fermi level within 0.5 eV of the gap.", "Doping only moves the Fermi level in the static crystal's bands, which is crude at 10²¹ per cm³. Phonon drag and polarons are left out, and whether the crystal can be so doped or so heated isn't calculated.", "The remaining notes are on the crystal's structure and ground state.", "The gap in r²SCAN is typically 20 to 30% too narrow, by our tests."], "caution": "Some of these results are doubtful; see the notes after them.", "values": {"net_doping_per_cm3": [1e+18, 1e+19, 1e+20, 1e+21], "seebeck_coefficient_microvolt_per_K": {"300 K": [592, 394, 198, 59], "600 K": [667, 469, 273, 102], "900 K": [712, 514, 316, 130]}, "seebeck_coefficient_with_scattering_by_density_of_states_microvolt_per_K": {"300 K": [575, 376, 179, 17], "600 K": [633, 434, 237, 63], "900 K": [673, 475, 277, 93]}, "seebeck_coefficient_by_axis_microvolt_per_K": {"best conducting": {"300 K": [594, 396, 200, 60], "600 K": [669, 471, 275, 99], "900 K": [710, 512, 314, 124]}, "second": {"300 K": [578, 379, 180, 22], "600 K": [633, 435, 237, 83], "900 K": [686, 488, 293, 146]}, "third": {"300 K": [null, null, null, 151], "600 K": [null, null, 409, 201], "900 K": [842, 646, 446, 212]}}, "conductivity_over_relaxation_time_1e18_per_ohm_m_s": {"300 K": [0.041, 0.41, 4.0, 31], "600 K": [0.036, 0.36, 3.5, 30], "900 K": [0.031, 0.31, 3.1, 27]}, "conductivity_over_relaxation_time_by_axis_1e18_per_ohm_m_s": {"best conducting": {"300 K": [0.1, 1.0, 10, 85], "600 K": [0.093, 0.93, 9.2, 78], "900 K": [0.081, 0.81, 8.0, 69]}, "second": {"300 K": [0.018, 0.18, 1.7, 7.1], "600 K": [0.013, 0.13, 1.2, 7.2], "900 K": [0.0098, 0.098, 0.94, 7.0]}, "third": {"300 K": [null, null, null, 2.4], "600 K": [null, null, 0.19, 3.4], "900 K": [0.003, 0.03, 0.31, 4.1]}}, "undoped_seebeck_coefficient_microvolt_per_K": {"900 K": -326}, "undoped_seebeck_coefficient_with_scattering_by_density_of_states_microvolt_per_K": {"900 K": -499}, "undoped_seebeck_coefficient_by_axis_microvolt_per_K": {"best conducting": {"900 K": 246}, "second": {"900 K": -985}, "third": {"900 K": -755}}, "undoped_conductivity_over_relaxation_time_1e18_per_ohm_m_s": {"900 K": 0.0006}, "undoped_conductivity_over_relaxation_time_by_axis_1e18_per_ohm_m_s": {"best conducting": {"900 K": 0.00091}, "second": {"900 K": 0.00059}, "third": {"900 K": 0.00031}}, "undoped_carriers_of_each_sign_per_cm3": {"900 K": 6800000000000000.0}, "fermi_level_below_the_valence_band_top_eV": {"300 K": [-0.12, -0.06, 0.0, 0.15], "600 K": [-0.29, -0.17, -0.05, 0.13], "900 K": [-0.48, -0.3, -0.12, 0.11]}, "conductivity_mass_in_electron_masses": {"300 K": [0.69, 0.69, 0.7, 0.9], "600 K": [0.78, 0.78, 0.8, 0.95], "900 K": [0.9, 0.9, 0.91, 1.1]}, "seebeck_mass_in_electron_masses": {"300 K": [2.1, 2.1, 2.0, 2.0], "600 K": [1.9, 1.9, 1.9, 1.8], "900 K": [1.8, 1.8, 1.8, 1.7]}, "highest_power_factor_over_relaxation_time_1e10_W_per_m_K2_s": {"300 K": 16, "600 K": 35, "900 K": 49}, "doping_at_that_power_factor_per_cm3": {"300 K": 1e+20, "600 K": 4e+20, "900 K": 6e+20}, "seebeck_coefficient_at_that_power_factor_microvolt_per_K": {"300 K": 169, "600 K": 160, "900 K": 174}, "gap_of_these_bands_eV": 1.67}, "structure": {"cell": {"a": 12.096, "b": 6.43, "c": 11.062, "beta": 118.26}, "sites": [["Na", "8f", 0.1348, 0.0907, 0.4563], ["Na", "8f", 0.1455, 0.3358, 0.1439], ["Si", "8f", 0.0644, 0.1973, 0.6912], ["Si", "8f", 0.0951, 0.4557, 0.8583]], "relaxed_in": "r²SCAN", "starting_structure": "a measured one from the Crystallography Open Database"}, "ground_state": {"method": "r²SCAN", "program": "dft", "energy_above_hull_meV_per_atom": 0, "magnetic_order": "none"}, "notes_on_the_results": {"notes": ["The bands are r²SCAN's, corrected by a fit to HSE06's own levels at 50 k-points. Near the edges the fit misses a point that is left out of it by about 9 meV, on average.", "The bands have a gap of 1.67 eV, against a gap of 1.50 eV in r²SCAN with spin–orbit coupling.", "Within 0.3 eV of their top, the valence bands have maxima at a point near k = (0.24, 0.49, −0.24) (2 valleys) and at the zone-boundary point k = (1, 0, 0) (one valley, 0.14 eV lower). Here k is in the reciprocal axes of the conventional cell. Valleys with a barrier of under 15 meV between them count as one. Where two bands cross, the interpolation can make the crossing look like a valley.", "The sums count the calculated bands' states within 1.2 eV of the band edges, with BoltzTraP2's limit on the Fermi function's argument (fd._FD_XMAX) set to 60. For the second set, our script finds the mean squared velocity at each energy in bins of 0.005 meV, on up to eight randomly shifted k-meshes.", "BoltzTraP2 interpolated the bands from 1,004 k-points that symmetry leaves distinct, and misses further points near the edges by about 2 meV. The crystal's lattice planes lie up to 9.7 Å apart, so each k-point near a band edge was put on a line of 12 across the zone, at right angles to those planes. As a check, the sums were repeated with lines of half as many, and with a Fourier series that is smoother from one line to the next, each time with other random shifts. That changes the given tables of Seebeck coefficients and conductivities by 2% or less, with a coefficient's size taken as at least 86 μV/K and at most 500. The values along an axis are null wherever it conducts under 2% as well as the best, since the fit's errors of a few meV can exceed the bands' own dispersion along it.", "The undoped values hang on the gap, and the coefficient above all on the assumption that electrons and holes have the same relaxation time. At 900 K they hold only for a perfect crystal, since a real one's defects can outnumber so few carriers. At 300 and 600 K so few carriers cross the gap that they aren't given.", "The values without an axis are for grains of all orientations side by side. In so low a symmetry the axes are the conductivity's principal ones, which are found anew at each doping and temperature. It can conduct under 5% as well along the third as it does at best, so the coefficient there is of little use."]}, "run_times": {"this_property": ["r²SCAN+SOC single point with band energies, 9 runs (16 atoms, 24 k-points): from 5 s (bands at 6 k-points) to 81 s (bands at 131 k-points) on 16 vCPUs, summing to 5.2 min.", "Gaussian-process model of a hybrid's correction to the bands, 4 runs: 2 s each on 4 vCPUs (AMD EPYC), summing to 8 s.", "HSE06+SOC single point with band energies, 3 runs (16 atoms, 12 k-points, light settings): from 2.0 min (bands at 18 k-points) to 3.2 min (bands at 13 k-points) on 16 vCPUs (Intel Xeon), summing to 7.5 min.", "r²SCAN+SOC single point with band energies, 5 runs (16 atoms, 24 k-points): from 41 s to 1.7 min (both of those: bands at 116 k-points) on 16 vCPUs (Intel Xeon), summing to 6.5 min.", "BoltzTraP2, band interpolation and Boltzmann transport, 3 runs (16 atoms, 11 bands): from 12 s to 17 s (both of those: 1,004 irreducible k-points) on 4 vCPUs (AMD EPYC), summing to 44 s.", "BoltzTraP2, band interpolation and search for valleys (16 atoms, 11 bands, 431 irreducible k-points): 5 s on 4 vCPUs (AMD EPYC).", "Together these used 5.2 vCPU-hours."]}}